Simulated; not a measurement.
{"formula": "BaB2Se4", "space_group": "Cccm", "property": "point defect", "of": {"defect": "Si on B's site"}, "method": {"name": "DD-RSH-CAM supercell at one k-point, with the atoms held where r²SCAN+rVV10 left them after a search in PBEsol, and corrected for its size", "program": "VASP 6.6.1, with our DFT code for the band gap and the permittivities, and pydefect 0.10.1 for the correction", "known_error": "Seventeen donors' levels were 0.19 eV from measured ones on average, but the six deeper than 0.1 eV were 0.4 off and the worst 1.7."}, "notes": ["Charges from +1 to −1 were calculated, in a supercell of 56 atoms whose images lie 11.1 Å apart. There, at one mean-value k-point, away from Γ, VASP relaxed ten defect structures with PBEsol, and then, with r²SCAN+rVV10, the best at each charge that the defect held. A relaxation stops, often at its first step in the second functional, once it is predicted to gain under 4 meV more in the first or 8 meV in the second, and that gain is counted. One that runs out of steps may have up to 50 meV left. The size correction (after Kumagai and Oba) uses a static permittivity of 7.5 to 9.9 by axis.", "Only the nearest neighbours are listed, so longer bonds may be left out.", "The remaining notes are on the crystal's structure and ground state.", "The crystal lies 16 meV per atom above another structure of this formula, one built by analogy with a form of BaB₂S₄, in space group Cc.", "The gap in r²SCAN+rVV10 is typically 20 to 30% too narrow, by our tests."], "caution": "Some of these results are doubtful; see the notes after them.", "structure": {"cell": {"a": 5.542, "b": 11.079, "c": 11.089}, "sites": [["Ba", "4a", 0, 0, 0.25], ["B", "8l", 0.0002, 0.2517, 0], ["Se", "8k", 0.25, 0.25, 0.1393], ["Se", "8l", 0.2495, 0.8894, 0]], "relaxed_in": "r²SCAN+rVV10", "starting_structure": "a calculated one, made by putting other elements into a structure from the Materials Project or the Crystallography Open Database and relaxing it with the learned potential PET-OMat"}, "values": {"host_band_gap_eV": 3.03, "stable_charges": null, "transition_levels": [{"charges": "+1/-1", "above_valence_band_eV": null, "below_conduction_band_eV": null}]}, "ground_state": {"method": "r²SCAN+rVV10", "program": "our DFT code", "energy_above_hull_meV_per_atom": 16, "magnetic_order": "none"}, "notes_on_the_results": {"notes": ["VASP then ran DD-RSH-CAM on two of the defect's structures and on the perfect cell, with the atoms held. Those are the states that were stable in r²SCAN or might become so, and the hybrid hasn't tested any other charge. The valence-band top is the perfect cell's highest level, moved by r²SCAN's step from its k-point to the true top, and the gap of 3.0 eV is DD-RSH-CAM's by our DFT code. DD-RSH-CAM's share of exact exchange falls from 100% at short range to 19% at long range, which is the inverse of the crystal's electronic permittivity, and is half way between at 0.4 Å.", "As the Fermi level rises through the gap, the defect's charge seems to go from +1 to −1. (+1/−1) isn't settled: at a charge of 0, the search for a trapped electron found only one that has at most a quarter of its orbital on any one atom, and whose depth this method can't give. Such a carrier can still be a small polaron that one atom shares with its neighbours. By r²SCAN or r²SCAN+rVV10, with the self-interaction taken out, most that we examined had over two thirds of their orbital on seven atoms. Whatever that state's energy, the charges +1 and −1 cross 2.72 eV above the valence-band top and 0.31 eV below the conduction-band bottom, so the donor level is at least that deep. The charge of −1 may not be stable at all, since the state at a charge of 0 may lie lower.", "Counting from the valence-band top, the study from r²SCAN+rVV10's energies, in HSE06's gap of 2.5 eV, has (+1/−1) unsettled at 2.21 eV.", "At a charge of +1, it has 4 Se at 2.25 to 2.28 Å, where B had 4 Se at 2.07 Å. At a charge of −1, it has 4 Se at 2.41 to 2.70 Å and 1 B at 2.82 Å, where B had 4 Se at 2.07 Å and 1 B at 2.77 Å, and lies 0.8 Å off the site, and one Se atom has moved 1.2 Å away from the defect's site."]}, "run_times": {"this_property": ["Our DFT code, r²SCAN DFPT permittivity and Born charges with their ground state (14 atoms, 48 k-points, further k-points of its own for the field's response): 38 s on 16 vCPUs (Intel Xeon).", "Our DFT code, RPA@r²SCAN dielectric matrix at one q-point with its ground state (14 atoms, 3 k-points, 1,420 empty bands, 150 eV screening cutoff): 59 s on 16 vCPUs (Intel Xeon).", "Our DFT code, DD-RSH-CAM single point (14 atoms, 24 k-points): 98 s on 16 vCPUs (Intel Xeon).", "Our DFT code, DD-RSH-CAM's screened stand-in single point with band energies (14 atoms, 24 k-points, bands at 1 k-point): 76 s on 16 vCPUs (Intel Xeon).", "Our DFT code, r²SCAN single point, 2 runs (14 atoms): 9 s (24 k-points) and 20 s (144 k-points) on 4 vCPUs (AMD EPYC).", "Our DFT code, r²SCAN single point with band energies (14 atoms, 24 k-points, bands at 56 k-points): 12 s on 16 vCPUs (AMD EPYC).", "Our DFT code, r²SCAN single point with band energies, 2 runs (14 atoms): 12 s (81 k-points, bands at 4 k-points) and 13 s (24 k-points, bands at 8 k-points) on 4 vCPUs.", "Our DFT code, HSE06 single point with band energies (14 atoms, 24 k-points, bands at 1 k-point): 96 s on 16 vCPUs (Intel Xeon).", "Our DFT code, r²SCAN DFPT Γ-point phonons, permittivity and Born charges with their ground state (14 atoms, 48 k-points, further k-points of its own for the field's response): 2.6 min on 16 vCPUs (Intel Xeon).", "pydefect, finite-size charge corrections, 15 runs: 2 to 4 s each on 4 vCPUs (AMD EPYC), summing to 37 s.", "Its runs, timed or not, include those on the perfect crystal, and the semilocal search for the defect's structures."]}}